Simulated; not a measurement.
{"formula": "PrInO3", "space_group": "Pnma", "property": "point defect", "of": {"defect": "Sn on In's site"}, "method": {"name": "HSE06 supercell at one k-point, with the atoms held where r²SCAN left them after a search in PBEsol, and corrected for its size", "program": "VASP 6.6.1, with our DFT code for the band gap and the permittivities, and pydefect 0.10.1 for the correction", "known_error": "Twenty donors' levels were 0.13 eV from measured ones on average, but the eight deeper than 0.1 eV were 0.3 off and the worst 1.2."}, "notes": ["Charges from +1 to −1 were calculated, in a supercell of 80 atoms whose images lie 11.4 Å apart. There, at one mean-value k-point, away from Γ, VASP relaxed eleven defect structures with PBEsol, and then, with r²SCAN, the best at each charge that the defect held. A relaxation stops, often at its first step in the second functional, once it is predicted to gain under 4 meV more in the first or 8 meV in the second, and that gain is counted. One that runs out of steps may have up to 50 meV left. The size correction (after Kumagai and Oba) uses a static permittivity of 18 to 22 by axis.", "Only the nearest neighbours are listed, so longer bonds may be left out.", "The remaining notes are on the crystal's structure and ground state.", "Pr is calculated as trivalent, with its 4f electrons held in the core, so their moment and levels are left out. Its PAW file is pslibrary's, regenerated with an added f projector that was set by agreement with VASP.", "Pr's filled 4f level can really lie above the anions' bands, and narrow the gap greatly.", "The gap in r²SCAN is usually too narrow, unless a real 4f level lies inside it."], "caution": "Some of these results are doubtful; see the notes after them.", "structure": {"cell": {"a": 5.958, "b": 8.205, "c": 5.676}, "sites": [["Pr", "4c", 0.0606, 0.25, 0.4812], ["In", "4a", 0, 0, 0], ["O", "4c", 0.4526, 0.25, 0.6182], ["O", "8d", 0.1971, 0.5618, 0.6945]], "relaxed_in": "r²SCAN", "starting_structure": "a calculated one from the Materials Project"}, "values": {"host_band_gap_eV": 4.21, "stable_charges": [1, 0], "further_charges_may_be_stable": true, "transition_levels": [{"charges": "+1/0", "above_valence_band_eV": 4.19, "below_conduction_band_eV": 0.01, "kind": "shallow donor"}]}, "ground_state": {"method": "r²SCAN", "program": "our DFT code", "energy_above_hull_meV_per_atom": 0, "magnetic_order_without_4f_moments": "none"}, "notes_on_the_results": {"notes": ["VASP then ran HSE06 on three of the defect's structures and on the perfect cell, with the atoms held. Those are the states that were stable in r²SCAN or might become so, and the hybrid hasn't tested any other charge. The valence-band top is the perfect cell's highest level, moved by r²SCAN's step from its k-point to the true top, and the gap of 4.2 eV is HSE06's by our DFT code. The 4f electrons of Pr are held in the core, so any band edge, level or trapping that they would bring is left out.", "As the Fermi level rises through the gap, the defect's charge goes from +1 to 0. (+1/0) is shallow: no deeper state of its electron was found, and a hydrogen-like model with a calculated band mass of 0.41 free-electron masses binds it by roughly 0.014 eV. No negative state was found to be stable in the gap (but no starting structure put a second electron into the first one's distortion).", "Counting from the valence-band top, the study from r²SCAN's energies, in the same gap, has (+1/0) at 4.16 eV. That study's energy at a charge of 0 isn't plain r²SCAN's, whose self-interaction tends to spread a carrier. The trapped electron's energy is taken from its orbital, as calculated in the same structure without that carrier. Not all of that study's levels are settled.", "At a charge of +1, it has 6 O at 2.09 Å, where In had 6 O at 2.17 Å.", "At a charge of −1 the extra electrons spread widely from each of the search's usual starting structures that settled in PBEsol, whose conduction band lies too low. So four distorted starting structures were relaxed again at a k-point where that band lies 0.60 eV higher. The lowest structure that kept those electrons localised was relaxed in r²SCAN at the usual k-point, and kept them there too.", "A shallow level's depth isn't the hybrid's own, since the model takes its mass and permittivity from the study in r²SCAN. HSE06 often makes so wide a gap too narrow, by a few tenths of an eV or, in the widest, by over 2 eV, so levels may lie further from one edge or both than is given, and one just inside the true gap may be missed.", "The remaining notes are on the crystal's structure and ground state.", "Learned potentials relaxed some other structures of this formula and put them higher, and DFT didn't calculate them, so one may still be lower."]}, "run_times": {"this_property": ["Our DFT code, r²SCAN single point (20 atoms, 36 k-points): 7 s on 4 vCPUs (AMD EPYC 9R45).", "Our DFT code, HSE06 single point with band energies (20 atoms, 24 k-points, bands at 2 k-points): 57 s on 16 vCPUs (AMD EPYC).", "Our DFT code, r²SCAN single point with band energies (20 atoms, 64 k-points, bands at 4 k-points): 18 s on 4 vCPUs (Intel Xeon 6975P-C).", "Our DFT code, r²SCAN DFPT Γ-point phonons, permittivity and Born charges with their ground state (20 atoms, 36 k-points, 144-point k-mesh for the field's response in a reduced basis): 27 min on 4 vCPUs (Intel Xeon 6975P-C).", "pydefect, finite-size charge corrections, 17 runs: 2 to 3 s each on 4 vCPUs, summing to 42 s.", "Its runs, timed or not, include those on the perfect crystal, and the semilocal search for the defect's structures."]}}